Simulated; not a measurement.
{"formula": "SrSnSeS", "space_group": "Pmm2", "property": "Mössbauer parameters", "of": {"nucleus": "119Sn"}, "method": {"name": "r²SCAN+rVV10", "program": "dft", "known_error": "In our tests its isomer shifts missed 27 measured ones by 0.12 mm/s on average, and its splittings were typically a quarter off, and too large for tin(II)."}, "notes": ["The parameters are for atoms at rest. Velocities are for the γ ray of 23.87 keV. The splitting has the sign of eQVzz, for the excited level's tabulated quadrupole moment Q of −132 mb (Stone, IAEA, INDC(NDS)-0833, 2021).", "The isomer shift is against CaSnO₃ or SnO₂, from the density at the nucleus by a straight line that is fitted to the measured shifts of 27 sites. How well it ranks similar crystals hasn't been tested.", "Spin–orbit coupling is left out, which can move the gradients at and beside Sn. In our tests it moved some heavy elements' by next to nothing, and Bi's in Bi₂Se₃ by over half.", "The remaining notes are on the crystal's structure and ground state.", "With spin–orbit coupling a gap in r²SCAN+rVV10 is usually too narrow, so it needn't be nearer the real one than the gap without."], "caution": "The crystal's structure or ground state is in some doubt; see the notes after the results.", "structure": {"cell": {"a": 4.229, "b": 5.996, "c": 4.424}, "sites": [["Sr", "1a", 0, 0, 0], ["Sn", "1d", 0.5, 0.5, 0.464], ["Se", "1c", 0.5, 0, 0.4959], ["S", "1b", 0, 0.5, 0.0785]], "relaxed_in": "r²SCAN+rVV10", "starting_structure": "a calculated one from the Alexandria database"}, "values": {"sites": {"Sn": {"isomer_shift_mm_per_s": 3.59, "quadrupole_splitting_mm_per_s": 0.15, "Vzz_1e21_V_per_m2": -1.79, "asymmetry": 0.0, "Vzz_axis": "along c"}}}, "ground_state": {"method": "r²SCAN+rVV10", "program": "dft", "energy_above_hull_meV_per_atom": 61, "magnetic_order": "none"}, "notes_on_the_results": {"notes": ["By Löwdin's projections, Sn's valence shell holds 1.83 s and 1.69 p electrons, of which the p orbital along the axis of Vzz holds 0.58 electrons, and the two across it 0.55 each on average. These counts move charge from anions to cations, so they compare only between sites with like neighbours, and to about 0.03 electron. In our tests an imbalance of under 0.2 electron followed the gradient poorly. In a few test crystals an s electron was worth about +3.6 mm/s of shift, and a p electron −0.4.", "The remaining notes are on the crystal's structure and ground state.", "In r²SCAN+rVV10, a gap as narrow as this crystal's is often half the real one, or less."]}, "run_times": {"this_property": ["r²SCAN+rVV10 single point with electric field gradients (4 atoms, 350 k-points): 13 s on 4 vCPUs (AMD EPYC).", "r²SCAN+rVV10 single point (4 atoms, 350 k-points): 14 s on 4 vCPUs (AMD EPYC).", "Together these used 1.8 vCPU-minutes."]}}